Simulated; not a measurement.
{"formula": "BaMnS3", "space_group": "Pnma", "property": "refractive index and optical absorption", "method": {"name": "r²SCAN by independent particles, moved to HSE06's gap, without excitons, local fields, phonons or spin–orbit coupling", "program": "dft", "known_error": "We have no test on magnets, and in our tests on 54 other crystals with direct gaps over 1.2 eV, it missed the refractive index measured below the gap by 3% on average."}, "notes": ["In a magnet one shift for all transitions is crude, and those within an ion's own shell, which colour many such crystals, are missing. Its magnetic order, with its orbitals, has less symmetry than the given structure, and so adds to any difference between polarisations. Domains, or warmth, would average that part out.", "The onsets share the error of HSE06's gap. In our tests on 44 magnetic insulators of 3d metals, HSE06 missed the measured gap, mostly an edge of absorption, by 0.7 eV on average, and was usually too wide.", "The remaining notes are on the crystal's structure and ground state.", "r²SCAN can choose the wrong magnetic order, or give one to a crystal that really has none."], "caution": "Some of these results are doubtful; see the notes after them.", "values": {"refractive_index_at_long_wavelengths": 3.05, "electronic_permittivity": 9.32, "refractive_index_at_589_nm": 3.46, "refractive_index_at_589_nm_by_polarisation": {"along a": 3.9, "along b": 3.28, "along c": 3.15}, "birefringence_at_long_wavelengths": 0.356, "birefringence_at_589_nm": 0.754, "abbe_number": null, "onset_of_direct_absorption_at_1_per_μm_eV": 1.26, "onset_above_band_gap_eV": 0.21, "onset_of_direct_absorption_at_10_per_μm_eV": 1.76, "direct_absorption_at_589_nm_per_μm": 18, "efficiency_of_an_ideal_solar_cell_0.5_μm_thick_by_direct_absorption_percent": 26.5}, "structure": {"cell": {"a": 5.861, "b": 6.699, "c": 11.489}, "sites": [["Ba", "4c", 0.2414, 0.25, 0.0855], ["Mn", "4c", 0.0651, 0.25, 0.7502], ["S", "4c", 0.32, 0.25, 0.5905], ["S", "8d", 0.1811, 0.5131, 0.3308]], "relaxed_in": "r²SCAN", "starting_structure": "a calculated one from the Open Quantum Materials Database"}, "ground_state": {"method": "r²SCAN", "program": "dft", "energy_above_hull_meV_per_atom": 0, "magnetic_order": "antiferromagnetic"}, "notes_on_the_results": {"notes": ["Every transition is moved up by 0.45 eV, which makes the least direct gap 1.05 eV, as in HSE06. That is also its band gap.", "The transition across r²SCAN's least direct gap is forbidden or nearly so: its Kane energy 2|p|²/m is under 0.01 eV. The first transition at that point whose mean Kane energy is 1 eV or more lies 1.51 eV higher.", "Some polarisation reaches 1 per μm at 1.20 eV, and at 1.42 eV all of them do, a spread of 0.23 eV. By axis, it is first reached at 1.20 eV along a, 1.42 eV along b and 1.29 eV along c.", "Up to 8 eV, the mean ε₂, smoothed by 0.1 eV, has peaks of 14 at 2.7 eV, 7.2 at 3.8 eV and 5.7 at 6.2 eV.", "Light of 589 nm lies above the direct gap, so the index there is the real part of a complex one, which we haven't tested and which can change fast with the wavelength. The mean index rises by 0.3442 from 656 to 486 nm, for an Abbe number of 7.2, which doesn't count, since the crystal absorbs at or near those wavelengths.", "Sunlight (AM1.5G) offers 45.6 mA/cm² above the band gap of 1.05 eV, of which a film 500 nm thick on a mirror, with no reflection at its front, absorbs 38.2. With only the radiative loss of a perfect absorber with that gap, a film's efficiency would be 26.5%.", "The remaining notes are on the crystal's structure and ground state.", "Without a U, the gap in r²SCAN of a compound with moments on an open d shell can be several times too narrow."]}, "run_times": {"this_property": ["HSE06 single point with band energies, 2 runs (40 atoms, 8 k-points, bands at 4 k-points, spin-polarised): 65 to 79 s each on 32 vCPUs (AMD EPYC).", "PBEsol+U single point, 6 runs (40 atoms, 4 k-points, spin-polarised): 21 to 36 s each on 4 vCPUs (AMD EPYC), summing to 2.7 min.", "PBEsol+U search for the lowest filling of the orbitals (40 atoms, 4 k-points, spin-polarised, light settings): 33 s on 4 vCPUs (AMD EPYC).", "r²SCAN single point with independent-particle optics (40 atoms, 48 k-points, 419 bands, k·p interpolation between the k-points, spin-polarised): 3.7 min on 16 vCPUs (AMD EPYC).", "r²SCAN single point with independent-particle optics (40 atoms, 48 k-points, 1 k-point for the optics, 137 empty bands, spin-polarised): 87 s on 16 vCPUs (AMD EPYC).", "Together these used 2.9 vCPU-hours."]}}